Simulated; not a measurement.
{"formula": "CaY4S4", "space_group": "C2/m", "property": "plasma frequency and Fermi velocity", "method": {"name": "r²SCAN", "program": "The DFT code and BoltzTraP2 26.3.1", "known_error": "In our tests on 28 metals, its plasma frequencies missed the measured ones by 13% in the median and were mostly too high, most of all in the magnets Fe and FeSn, at 1.7 and 2.6 times the measured."}, "notes": ["BoltzTraP2 interpolated the bands from 765 irreducible k-points. The sums over the Fermi surface are at 300 K, without spin–orbit coupling. The plasma frequency is Drude's, unscreened. All electrons are taken to have one mean free path λ, which isn't calculated. Correlations that make electrons heavier are left out."], "values": {"plasma_frequency_eV": 2.78, "rms_fermi_velocity_1e5_m_per_s": 3.62, "resistivity_times_mean_free_path_1e-16_ohm_m2": 24.6, "lowest_plasma_frequency_eV": 2.43, "highest_plasma_frequency_eV": 3.13, "resistivity_times_mean_free_path_along_best_axis_1e-16_ohm_m2": 19.1, "resistivity_times_mean_free_path_along_worst_axis_1e-16_ohm_m2": 31.9}, "structure": {"cell": {"a": 12.992, "b": 3.893, "c": 9.551, "beta": 120.29}, "sites": [["Ca", "2a", 0, 0, 0], ["Y", "4i", 0.1962, 0, 0.7871], ["Y", "4i", 0.4002, 0, 0.6017], ["S", "4i", 0.1993, 0, 0.3025], ["S", "4i", 0.3954, 0, 0.0967]], "relaxed_in": "r²SCAN", "starting_structure": "a calculated one from the Alexandria database"}, "ground_state": {"method": "r²SCAN", "program": "dft", "energy_above_hull_meV_per_atom": 38, "magnetic_order": "none"}, "notes_on_the_results": {"notes": ["The plasma frequency is 3.13 eV along b, 2.75 at 3° from [10−1] and 2.43 at 21° from the normal to the ab plane, with a root mean square of 2.78. On their own k-mesh, these sums have 0.52 states per eV and atom at the Fermi level.", "The resistivity times λ is 19.1 × 10⁻¹⁶ Ω m² along b, 26.2 at 15° from a and 31.9 at 15° from the normal to the ab plane, with a harmonic mean of 24.6."]}, "run_times": {"this_property": ["r²SCAN single point with band energies, 5 runs (9 atoms, 216 k-points): from 10 s (bands at 111 k-points) to 17 s (bands at 765 k-points) on 16 vCPUs (AMD EPYC), summing to 64 s.", "BoltzTraP2, band interpolation and Boltzmann transport, 3 runs (9 atoms, 4 bands): from 2 s (111 irreducible k-points) to 4 s (765 irreducible k-points) on 4 vCPUs (Intel Xeon), summing to 8 s.", "Together these used 18 vCPU-minutes."]}}